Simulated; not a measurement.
{"fragment": "C2", "formula": "C2", "covered_by": "O*, 12 in the cell, or 10.7 a nm²", "face": "Mo(110)", "about": "Part of a network of reactions for the thermal atomic layer deposition of Mo on itself. The slab was cut from the crystal at rev-vdW-DF2's lattice (a = 3.149 Å), and is 6.7 Å thick, with its lowest 50% of atoms held. In rev-vdW-DF2's tests of this slab with Cl, CO and an adatom, a finer k-mesh than the energies' moved an energy of adsorption by up to 0.03 eV (1.5%), a wider cell (where the site was the same) by 0.02 eV (0.8%), and more held layers by 0.02 eV (0.9%), where the percentages are of those energies' mean size. ", "method": "Plane-wave PAW DFT in our DFT code. rev-vdW-DF2 made the structures and vibrations, from starts that learned potentials proposed, and r²SCAN+rVV10, optB88-vdW and RPBE are single points on those structures. optB88-vdW is close kin to rev-vdW-DF2, so their agreement shows little. RPBE has no dispersion, so it binds large fragments too weakly, to the slab and to each other. A star marks what is adsorbed. Energies are electronic, with no zero-point energy unless they say so. PET-MAD ran with D3 dispersion. The slab is Mo64, with its lowest 32 atoms held, in a cell of 1.12 nm² by 22.5 Å, with a dipole correction. Its k-mesh is 2×2 shifted for structures and 3×3 for energies, which are extrapolated from a Gaussian smearing of 0.2 eV. Each energy had a search for lower electronic states. rev-vdW-DF2's also tested for a magnet, and the other methods have spin only where it found one. In a bond or a structure the slab's atoms are marked (s) and the layer's (l), and z is from the slab's highest atom under the layer alone. Atoms count as bonded within 1.22 times the sum of their covalent radii plus 0.1 Å, and hollows of different stacking aren't told apart. Wavenumbers are with the slab held still, so by the reduced mass the stretch of a bond to one of its atoms is too low, by up to about half where that atom is much the lighter. The layer is held still too, so the stretch of a heavy atom's bond to one of its light atoms can be several times too low. The layer's copies are spectators, and whatever the equation names is added to them. Every structure has that same count, which stay whole on the slab but are arranged anew, and its energy is taken against the layer alone, as its own search arranged it, which needn't be the lowest way. What is added can squeeze the spectators into the rest of a small cell, which can cost more than on a wide face at this coverage. Only a metal atom that is added, bare or in a complex, may bond to spectators, and not if one of its ligands is their like. Any other bond to one counts as another species, and so as another step. Whether such a layer would form, or last at a process's temperature, isn't tested here.", "the_layer_alone_in_rev-vdW-DF2": {"copies_by_their_bonds": {"O to 3 Mo": 11, "O to 4 Mo": 1}}, "known_errors": ["Against 9 binding energies of H, O and small molecules on Ru, Rh and Ir, derived from measurements, the mean absolute error was 0.33 eV (29% of the mean size) in rev-vdW-DF2, 0.49 (43%) in r²SCAN+rVV10, 0.33 (29%) in optB88-vdW and 0.29 (25%) in RPBE. In rev-vdW-DF2, all of them were too strong. RPBE's error is mostly that of NH₃ and two alkanes, which it binds too weakly or not at all. In rev-vdW-DF2, 7 differences between them of over 0.2 eV (0.61 on average) were 25% off, and 100% had the right sign. So rev-vdW-DF2 missed our pass mark (0.2 eV and 25%, with differences under 50% off and 85% right in sign). Trends between faces are barely tested. No measured case had a halogen, a precursor or a large ligand, or was on Mo or a compound.", "No measured case had B, Si, P, a bare cluster or a C–C scission, and the error in an energy of formation grows with each atom.", "That check is of clean faces. Among spectators only two values were checked, water's binding among O on Ru and CO's barrier to burning among O on Rh (with 0.44 of a layer, against the measured 0.5), and the mean absolute error was 0.18 eV (20% of the mean size) in rev-vdW-DF2, 0.33 (37%) in r²SCAN+rVV10, 0.18 (21%) in optB88-vdW and 0.27 (30%) in RPBE. These are too few for a pass.", "A lower arrangement may exist. A fragment that is no step's reactant has seldom had such a start.", "Of 161 random states and tops on covered faces, a search twice as long from another seed found one lower by over 0.1 eV for 29 (18%), by 1.12 eV at most, and only a higher one for 25. It found one for 1 of the 2 that had none.", "In 14 random cases with no spin in the narrower cells, VASP's r²SCAN+rVV10 gave the saddles' heights over their two ends within 0.008 eV of this program's on average (1.0% of their mean size), and 0.04 eV at worst."], "search": "The learned potential PET-MAD relaxed 56 starts, and then 32 changes to the lowest. Some were set aside, as it bonded to a spectator (5 starts). Another learned potential relaxed the lowest again. DFT relaxed 5 of the proposed structures.", "reaction": "2 CH4(g) → C2* + 4 H2(g)", "its_energy_eV": {"covered": {"rev-vdW-DF2": 3.55, "r²SCAN+rVV10": 3.8, "optB88-vdW": 3.63, "RPBE": 4.41, "range": "0.86 eV, 22% of their mean size (0.25 eV without RPBE)", "signs": "agree"}, "clean": {"rev-vdW-DF2": 1.6, "r²SCAN+rVV10": 1.78, "optB88-vdW": 1.64, "RPBE": 2.2}}, "rise_from_the_clean_face_eV": {"rev-vdW-DF2": 1.95, "r²SCAN+rVV10": 2.02, "optB88-vdW": 2.0, "RPBE": 2.21, "range": "0.26 eV, 13% of their mean size (0.07 eV without RPBE)", "signs": "agree"}, "in_rev-vdW-DF2": {"bonded": "C to 3 Mo (×2)", "bonded_on_the_clean_face": "C to 3 Mo (×2)", "bonds_to_the_slab_Å": {"C1–Mo(s)": [2.05, 2.21, 2.21], "C2–Mo(s)": [2.07, 2.19, 2.21]}, "own_bonds_Å": {"C1–C2": 1.33}, "bader_charge_e": -1.24, "bader_charges_e": {"C1": -0.67, "C2": -0.57}, "work_function_eV": {"the_layer_alone": 5.94, "with_it": 6.0}, "wavenumbers_cm-1": "415 440 451 496 539 1446", "to_the_nearest_spectators_Å": ["C2–O(l) 2.86", "C2–O(l) 2.89", "C2–O(l) 3.01"], "structure_Å": "C1 0.00 0.00 1.22; C2 -1.10 0.74 1.29; Mo(s) 0.25 1.72 -0.16; Mo(s) 1.25 -0.88 -0.16; Mo(s) -1.46 -0.79 -0.25; Mo(s) -2.50 1.68 0.09; O(l) -3.97 0.77 1.15; O(l) -2.31 3.36 1.17; O(l) 0.47 3.30 1.08"}, "run_times": ["a search for a fragment's layers with the learned potential PET-MAD (89 atoms): 1,288 s on 16 vCPUs (AMD EPYC).", "anneals by molecular dynamics, and relaxations with a learned potential, and not DFT (76 atoms): 125 s on one shared H100.", "relaxations with a learned potential, and not DFT, 2 runs (76 to 78 atoms): 1 to 2 s each on one shared H100.", "rev-vdW-DF2 relaxation of a slab in our DFT code, 10 runs (76 to 78 atoms): 40 to 90 s each on 16 vCPUs (AMD EPYC).", "rev-vdW-DF2 single point on a slab in our DFT code, with a search for lower electronic states, 3 runs (76 to 78 atoms): 17 to 534 s each on 16 vCPUs (AMD EPYC, Intel Xeon).", "a search for a fragment's poses with the learned potential PET-MAD (66 atoms): 63 s on 16 vCPUs (AMD EPYC).", "a search for a fragment's poses among spectators with the learned potential PET-MAD (78 atoms): 165 s on 16 vCPUs (AMD EPYC).", "r²SCAN+rVV10 single point on a slab in our DFT code, with a search for lower electronic states, 2 runs (76 to 78 atoms): 117 to 198 s each on 16 vCPUs (AMD EPYC).", "optB88-vdW single point on a slab in our DFT code, with a search for lower electronic states, 2 runs (76 to 78 atoms): 35 to 88 s each on 16 vCPUs (AMD EPYC).", "RPBE single point on a slab in our DFT code, with a search for lower electronic states, 2 runs (76 to 78 atoms): 31 to 170 s each on 16 vCPUs (AMD EPYC, Intel Xeon).", "rev-vdW-DF2 force constants of an adsorbate by finite differences in our DFT code (78 atoms): 210 s on 16 vCPUs (AMD EPYC)."]}